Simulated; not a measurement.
{"formula": "BaTi(PO4)2", "space_group": "C2/m", "property": "dielectric response", "method": {"name": "r²SCAN perturbation theory, at 0 K", "program": "dft", "known_error": "In our tests against measurements, in r²SCAN, electronic permittivities under 5, in transition metals' compounds, were typically 10% off (4 crystals), and static ones under 20 were 4% off (85, mostly measured at room temperature)."}, "notes": ["The indices and the reflectance, at normal incidence, hold well below the gap and above the vibrations, and the polarisability is by Clausius and Mossotti's relation. A single permittivity is a mean over directions, and the single index and the reflectance follow from the mean electronic permittivity. The principal indices are listed lowest first, and the birefringence is their spread.", "Tensors have x along a and y in the plane of a and b, and a Born tensor is that of the atom at its site's listed position, with a row for each direction of the field. An element's sites are numbered in the structure's order.", "The listed frequencies are harmonic, at Γ and transverse, with each degenerate set given once. Stability away from Γ wasn't calculated.", "The remaining notes are on the crystal's structure and ground state.", "In a wide-gap oxide of Ti, V, Nb, Ta, Mo or W, the gap in r²SCAN is typically 0 to 15% below the measured edge of absorption, by our tests."], "values": {"static_permittivity": 13.3, "electronic_permittivity": 3.33, "ionic_permittivity": 9.94, "refractive_index": 1.82, "principal_refractive_indices": [1.778, 1.835, 1.857], "birefringence": 0.08, "reflectance_below_the_gap": 0.085, "electronic_polarisability_Å3_per_formula_unit": 17.4, "static_permittivity_tensor": [[13.9, 0, -0.71], [0, 16.4, 0], [-0.71, 0, 9.43]], "electronic_permittivity_tensor": [[3.44, 0, 0.05], [0, 3.37, 0], [0.05, 0, 3.17]], "born_charges_e": [{"site": "Ba", "mean": 2.78, "tensor": [[2.46, 0, 0.08], [0, 2.45, 0], [-0.21, 0, 3.42]]}, {"site": "Ti", "mean": 5.57, "tensor": [[6.42, 0, -1.12], [0, 5.72, 0], [0.79, 0, 4.57]]}, {"site": "P", "mean": 4.31, "tensor": [[4.58, 0, 0.93], [0, 4.73, 0], [-0.34, 0, 3.61]]}, {"site": "O1", "mean": -2.21, "tensor": [[-3.99, 0, -1.48], [0, -1.13, 0], [-1.09, 0, -1.5]]}, {"site": "O2", "mean": -1.82, "tensor": [[-1.7, 0, 0.13], [0, -1.51, 0], [0.5, 0, -2.26]]}, {"site": "O3", "mean": -2.22, "tensor": [[-1.66, -1.05, 0.47], [-1.0, -3.09, 0.98], [0.32, 0.58, -1.92]]}], "infrared_active_frequencies_cm-1": [71, 72, 130, 136, 189, 236, 286, 301, 392, 412, 450, 515, 588, 643, 936, 954, 1023, 1089], "permittivity_that_each_adds": [1.58, 0.63, 1.3, 0.35, 0.29, 0.21, 2.1, 1.72, 0.14, 0.11, 0.38, 0.11, 0.0, 0.07, 0.39, 0.33, 0.09, 0.15], "other_optical_frequencies_cm-1": [100, 161, 185, 224, 238, 353, 426, 453, 539, 571, 636, 951, 973, 1040, 1182], "highest_polar_longitudinal_frequency_cm-1": 1182}, "structure": {"cell": {"a": 8.294, "b": 5.205, "c": 7.739, "beta": 94.32}, "sites": [["Ba", "2a", 0, 0, 0], ["Ti", "2c", 0, 0, 0.5], ["P", "4i", 0.3655, 0, 0.7081], ["O", "4i", 0.2233, 0, 0.5696], ["O", "4i", 0.3158, 0, 0.8922], ["O", "8j", 0.03, 0.2591, 0.3204]], "relaxed_in": "r²SCAN", "starting_structure": "a calculated one from the Materials Project"}, "ground_state": {"method": "r²SCAN", "program": "dft", "energy_above_hull_meV_per_atom": 0, "magnetic_order": "none"}, "notes_on_the_results": {"notes": ["Of the 9.94 that the ions add to the mean permittivity, 2.10 comes from the vibration at 286 cm⁻¹ (kinetic energy 69% Ti and 26% O), 1.72 from that at 301 cm⁻¹ (60% Ti and 40% O) and 1.58 from that at 71 cm⁻¹ (59% Ba and 26% O). The polar vibrations' mean frequency, weighted by what each adds and taken over inverse squares, is 130 cm⁻¹.", "The lowest optical vibration's kinetic energy is 59% Ba and 26% O, and the highest one's 59% O and 41% P.", "The structure's symmetry forbids piezoelectricity."]}, "run_times": {"this_property": ["r²SCAN DFPT Γ-point phonons, permittivity and Born charges with their ground state (12 atoms, 63 k-points, further k-points of its own for the field's response): 21 s on 16 vCPUs (AMD EPYC)."]}}